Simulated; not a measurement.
{"formula": "BaCu6Al12", "space_group": "R-3m", "property": "plasma frequency and Fermi velocity", "method": {"name": "r²SCAN", "program": "The DFT code and BoltzTraP2 26.3.1", "known_error": "In our tests on 28 metals, its plasma frequencies missed the measured ones by 13% in the median and were mostly too high, most of all in the magnets Fe and FeSn, at 1.7 and 2.6 times the measured."}, "notes": ["BoltzTraP2 interpolated the bands from 580 irreducible k-points. The sums over the Fermi surface are at 300 K, without spin–orbit coupling. The plasma frequency is Drude's, unscreened. All electrons are taken to have one mean free path λ, which isn't calculated. Correlations that make electrons heavier are left out."], "caution": "The crystal's structure or ground state is in some doubt; see the notes after the results.", "structure": {"cell": {"a": 11.777, "c": 8.162}, "sites": [["Ba", "3a", 0, 0, 0], ["Cu", "18h", 0.1336, 0.8664, 0.6736], ["Al", "18g", 0.3363, 0, 0.5], ["Al", "18h", 0.0896, 0.9104, 0.3677]], "relaxed_in": "r²SCAN", "starting_structure": "a calculated one from the Alexandria database"}, "values": {"plasma_frequency_eV": 3.29, "rms_fermi_velocity_1e5_m_per_s": 5.01, "resistivity_times_mean_free_path_1e-16_ohm_m2": 26.0, "lowest_plasma_frequency_eV": 3.22, "highest_plasma_frequency_eV": 3.32, "resistivity_times_mean_free_path_along_best_axis_1e-16_ohm_m2": 25.4, "resistivity_times_mean_free_path_along_worst_axis_1e-16_ohm_m2": 26.4}, "ground_state": {"method": "r²SCAN", "program": "dft", "energy_above_hull_meV_per_atom": 86, "magnetic_order": "none"}, "notes_on_the_results": {"notes": ["The plasma frequency is 3.32 eV in the ab plane and 3.22 along c, with a root mean square of 3.29. On their own k-mesh, these sums have 0.28 states per eV and atom at the Fermi level.", "The resistivity times λ is 26.4 × 10⁻¹⁶ Ω m² in the ab plane and 25.4 along c, with a harmonic mean of 26.0.", "The remaining notes are on the crystal's structure and ground state.", "The crystal's relaxation moved far from the starting structure."]}, "run_times": {"this_property": ["r²SCAN single point with band energies, 7 runs (19 atoms, 175 k-points): from 9 s (bands at 85 k-points) to 44 s (bands at 320 k-points) on 16 vCPUs, summing to 2.9 min.", "BoltzTraP2, band interpolation and Boltzmann transport, 4 runs (19 atoms, 8 bands): from 5 s (38 irreducible k-points) to 7 s (580 irreducible k-points) on 4 vCPUs (Intel Xeon), summing to 25 s.", "Together these used 48 vCPU-minutes."]}}